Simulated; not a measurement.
{"formula": "NbP2", "space_group": "C2/m", "property": "Seebeck coefficient against doping and temperature", "of": {"carriers": "electrons"}, "method": {"name": "Boltzmann equation at a constant relaxation time, on r²SCAN's bands with spin–orbit coupling", "program": "The DFT code and BoltzTraP2 26.3.1", "known_error": "In our tests on six undoped semimetals at 300 K, it had the wrong sign in four, and missed the measured coefficients by 9 to 177 μV/K. In later tests with the DFT code on ScAs and WSi₂, whose bands overlap by over 1 eV, it had the right signs, and missed their small coefficients by up to 7 μV/K. Our only test on a doped crystal whose bands overlap by over 0.1 eV in r²SCAN was Cu₃SbSe₄, which is really a semiconductor, and there it missed measured coefficients by up to 340 μV/K."}, "notes": ["BoltzTraP2 interpolated the bands from 640 k-points that symmetry leaves distinct, and misses further points near the edges by about 5 meV.", "Each mass is that of one parabolic band with as many electrons and the same conductivity or Seebeck coefficient. Those are of the electrons alone, and count the undoped crystal's own among them.", "The values without an axis are for grains of all orientations side by side. In so low a symmetry the axes are the conductivity's principal ones, which are found anew at each doping and temperature.", "While one sign of carrier conducts, the coefficient depends on how the relaxation time changes with energy, and not on its length. The second set of values has scattering in proportion to the density of states, which in doped crystals missed measurements by more, nearly always falling short, and sometimes had the wrong sign. Among undoped semimetals it had the measured sign in CoSi, NbP, NbAs, TaAs and ScAs, but on r²SCAN's bands not in Fe₂VAl.", "Doping only moves the Fermi level in the static crystal's bands, which is crude at 10²¹ per cm³. Phonon drag and polarons are left out, and whether the crystal can be so doped or so heated isn't calculated."], "caution": "Some of these results are doubtful; see the notes after them.", "values": {"net_doping_per_cm3": [1e+18, 1e+19, 1e+20, 1e+21], "seebeck_coefficient_microvolt_per_K": {"300 K": [26, 24, -6, -27], "600 K": [14, 11, -20, -54], "900 K": [-3, -5, -27, -72]}, "seebeck_coefficient_with_scattering_by_density_of_states_microvolt_per_K": {"300 K": [-37, -37, -28, -4], "600 K": [-36, -35, -25, -2], "900 K": [-30, -30, -25, -1]}, "seebeck_coefficient_by_axis_microvolt_per_K": {"best conducting": {"300 K": [-2, -4, -19, -24], "600 K": [-24, -25, -41, -48], "900 K": [-42, -43, -55, -65]}, "second": {"300 K": [63, 61, 11, -30], "600 K": [52, 48, -2, -59], "900 K": [29, 26, -6, -77]}, "third": {"300 K": [94, 95, 64, -37], "600 K": [104, 102, 59, -72], "900 K": [82, 80, 50, -92]}}, "conductivity_over_relaxation_time_1e18_per_ohm_m_s": {"300 K": [21, 21, 20, 77], "600 K": [26, 25, 26, 74], "900 K": [33, 33, 33, 70]}, "conductivity_over_relaxation_time_by_axis_1e18_per_ohm_m_s": {"best conducting": {"300 K": [41, 41, 44, 140], "600 K": [47, 47, 51, 140], "900 K": [57, 57, 61, 130]}, "second": {"300 K": [13, 13, 10, 62], "600 K": [17, 17, 16, 58], "900 K": [25, 24, 24, 54]}, "third": {"300 K": [9.8, 9.3, 5.4, 28], "600 K": [12, 12, 9.6, 28], "900 K": [17, 16, 15, 28]}}, "undoped_seebeck_coefficient_microvolt_per_K": {"300 K": 26, "600 K": 14, "900 K": -3}, "undoped_seebeck_coefficient_with_scattering_by_density_of_states_microvolt_per_K": {"300 K": -37, "600 K": -36, "900 K": -30}, "undoped_seebeck_coefficient_by_axis_microvolt_per_K": {"best conducting": {"300 K": -2, "600 K": -24, "900 K": -42}, "second": {"300 K": 63, "600 K": 53, "900 K": 29}, "third": {"300 K": 94, "600 K": 104, "900 K": 83}}, "undoped_conductivity_over_relaxation_time_1e18_per_ohm_m_s": {"300 K": 21, "600 K": 26, "900 K": 33}, "undoped_conductivity_over_relaxation_time_by_axis_1e18_per_ohm_m_s": {"best conducting": {"300 K": 41, "600 K": 47, "900 K": 57}, "second": {"300 K": 14, "600 K": 17, "900 K": 25}, "third": {"300 K": 9.9, "600 K": 12, "900 K": 17}}, "undoped_carriers_of_each_sign_per_cm3": {"300 K": 7.5e+19, "600 K": 1.2e+20, "900 K": 1.9e+20}, "fermi_level_above_the_conduction_band_bottom_eV": {"300 K": [0.18, 0.19, 0.23, 0.5], "600 K": [0.2, 0.21, 0.24, 0.49], "900 K": [0.22, 0.22, 0.25, 0.47]}, "conductivity_mass_in_electron_masses": {"300 K": [0.17, 0.17, 0.2, 0.37], "600 K": [0.21, 0.21, 0.23, 0.38], "900 K": [0.26, 0.26, 0.28, 0.41]}, "seebeck_mass_in_electron_masses": {"300 K": [0.31, 0.31, 0.35, 0.92], "600 K": [0.44, 0.44, 0.51, 0.91], "900 K": [0.59, 0.59, 0.64, 0.89]}, "highest_power_factor_over_relaxation_time_1e10_W_per_m_K2_s": {"300 K": 8.7, "600 K": 24, "900 K": 36}, "doping_at_that_power_factor_per_cm3": {"300 K": 4e+20, "600 K": 6e+20, "900 K": 9e+20}, "seebeck_coefficient_at_that_power_factor_microvolt_per_K": {"300 K": -46, "600 K": -66, "900 K": -74}, "overlap_of_these_bands_eV": 0.25}, "structure": {"cell": {"a": 8.874, "b": 3.294, "c": 7.558, "beta": 119.06}, "sites": [["Nb", "4i", 0.1598, 0, 0.2008], ["P", "4i", 0.1332, 0, 0.5265], ["P", "4i", 0.4032, 0, 0.0988]], "relaxed_in": "r²SCAN", "starting_structure": "a calculated one from the Materials Project"}, "ground_state": {"method": "r²SCAN", "program": "dft", "energy_above_hull_meV_per_atom": 0, "magnetic_order": "none"}, "notes_on_the_results": {"notes": ["The undoped crystal's own electrons and holes change the coefficient by 10 μV/K or more up to 10²⁰ per cm³ at 300 K, up to 10²⁰ at 600 K and up to 10²⁰ at 900 K, and the second set's often at heavier doping and lower temperature too. Those values, of which some even have their sign reversed, hang on the overlap, and on giving electrons and holes the same relaxation time. r²SCAN can close a real gap. HSE06 gives these bands no gap.", "The bands have an overlap of 0.25 eV, against an overlap of 0.29 eV without spin–orbit coupling. A narrow gap or an overlap can change much with the method, and these results with it.", "Within 0.3 eV of their bottom, the conduction bands have minima at the zone-boundary point k = (0, 0, 0.5) (one valley). Here k is in the reciprocal axes of the conventional cell. Valleys with a barrier of under 15 meV between them count as one.", "If the real crystal has a gap, even HSE06 may leave it too narrow or closed, since the structure was relaxed without one, which can move the bonds that set it.", "The undoped values hang on the overlap, and the coefficient above all on the assumption that electrons and holes have the same relaxation time. At 300 and 600 K the two sets disagree even in its sign, so the bands alone don't settle it.", "The highest power factor is sought among the dopings of 10¹⁷ to 10²¹ per cm³ that give the coefficient the carriers' own sign, and leave the Fermi level within 0.5 eV of the overlap. At 300, 600 and 900 K its coefficient is under 100 μV/K in size, so the carriers' own conduction of heat would leave a poor thermoelectric."]}, "run_times": {"this_property": ["r²SCAN+SOC single point with band energies, 3 runs (6 atoms, 675 k-points): from 14 s (bands at 124 k-points) to 25 s (bands at 295 k-points) on 16 vCPUs (AMD EPYC), summing to 58 s.", "BoltzTraP2, band interpolation and Boltzmann transport (6 atoms, 6 bands, 640 irreducible k-points): 13 s on 4 vCPUs (AMD EPYC).", "BoltzTraP2, band interpolation and search for valleys (6 atoms, 6 bands, 640 irreducible k-points): 10 s on 4 vCPUs (AMD EPYC).", "Together these used 17 vCPU-minutes."]}}